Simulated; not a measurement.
{"formula": "PrBi2O4Br", "space_group": "P4/mmm", "property": "Seebeck coefficient against doping and temperature", "of": {"carriers": "holes"}, "method": {"name": "Boltzmann equation at a constant relaxation time, on r²SCAN's bands with spin–orbit coupling", "program": "VASP 6.6.1 and BoltzTraP2 26.3.1", "known_error": "In our only tests with gaps over 1 eV in r²SCAN, on three oxides and TiCoSb, whose gaps reach 2.2 eV, it fell short of all 14 measured coefficients, typically by a third."}, "notes": ["The bands are VASP's, with its own PAW files, since our DFT code can't give spin–orbit coupling with the PAW files that we made to hold 4f in the core. So their gap without the coupling can differ from the ground state's.", "BoltzTraP2 interpolated the bands from 175 k-points that symmetry leaves distinct, and misses further points near the edges by about 1 meV.", "Each mass is that of one parabolic band with as many holes and the same conductivity or Seebeck coefficient.", "The values without an axis are for grains of all orientations side by side.", "While one sign of carrier conducts, the coefficient depends on how the relaxation time changes with energy, and not on its length. The second set of values has scattering in proportion to the density of states, which in doped crystals missed measurements by more, nearly always falling short, and sometimes had the wrong sign.", "Doping only moves the Fermi level in the static crystal's bands, which is crude at 10²¹ per cm³. Phonon drag and polarons are left out, and whether the crystal can be so doped or so heated isn't calculated.", "The remaining notes are on the crystal's structure and ground state.", "Pr is calculated as trivalent, with its 4f electrons held in the core, so their moment and levels are left out. Its PAW file is pslibrary's, regenerated with an added f projector that was set by agreement with VASP.", "Pr's filled 4f level can really lie above the anions' bands, and narrow the gap greatly.", "The gap in r²SCAN is typically 20 to 30% too narrow, by our tests.", "With spin–orbit coupling a gap in r²SCAN is usually too narrow, so it needn't be nearer the real one than the gap without.", "The ground state's values with spin–orbit coupling are our DFT code's without it, plus the changes that VASP finds in r²SCAN, since our DFT code can't add it with our PAW files that hold 4f electrons in the core."], "caution": "Some of these results are doubtful; see the notes after them.", "structure": {"cell": {"a": 3.96, "c": 9.371}, "sites": [["Pr", "1a", 0, 0, 0], ["Bi", "2h", 0.5, 0.5, 0.2731], ["O", "4i", 0, 0.5, 0.1592], ["Br", "1b", 0, 0, 0.5]], "relaxed_in": "r²SCAN", "starting_structure": "a measured one from the Crystallography Open Database"}, "values": {"net_doping_per_cm3": [1e+18, 1e+19, 1e+20, 1e+21], "seebeck_coefficient_microvolt_per_K": {"300 K": [588, 391, 203, 77], "600 K": [694, 496, 302, 134], "900 K": [750, 552, 356, 171]}, "seebeck_coefficient_with_scattering_by_density_of_states_microvolt_per_K": {"300 K": [528, 332, 148, 25], "600 K": [621, 424, 230, 73], "900 K": [666, 483, 288, 115]}, "seebeck_coefficient_by_axis_microvolt_per_K": {"a": {"300 K": [586, 388, 201, 79], "600 K": [695, 497, 303, 139], "900 K": [755, 558, 362, 179]}, "c": {"300 K": [594, 397, 208, 74], "600 K": [691, 493, 298, 122], "900 K": [736, 538, 341, 150]}}, "conductivity_over_relaxation_time_1e18_per_ohm_m_s": {"300 K": [0.025, 0.25, 2.4, 21], "600 K": [0.022, 0.22, 2.2, 19], "900 K": [0.019, 0.19, 1.9, 17]}, "conductivity_over_relaxation_time_by_axis_1e18_per_ohm_m_s": {"a": {"300 K": [0.026, 0.26, 2.6, 22], "600 K": [0.023, 0.23, 2.3, 20], "900 K": [0.021, 0.21, 2.0, 19]}, "c": {"300 K": [0.022, 0.22, 2.2, 20], "600 K": [0.02, 0.2, 2.0, 17], "900 K": [0.017, 0.17, 1.6, 14]}}, "undoped_seebeck_coefficient_microvolt_per_K": {"900 K": -495}, "undoped_seebeck_coefficient_with_scattering_by_density_of_states_microvolt_per_K": {"900 K": -810}, "undoped_seebeck_coefficient_by_axis_microvolt_per_K": {"a": {"900 K": -549}, "c": {"900 K": -248}}, "undoped_conductivity_over_relaxation_time_1e18_per_ohm_m_s": {"900 K": 0.001}, "undoped_conductivity_over_relaxation_time_by_axis_1e18_per_ohm_m_s": {"a": {"900 K": 0.0012}, "c": {"900 K": 0.00054}}, "undoped_carriers_of_each_sign_per_cm3": {"900 K": 1e+16}, "fermi_level_below_the_valence_band_top_eV": {"300 K": [-0.11, -0.05, 0.02, 0.15], "600 K": [-0.28, -0.17, -0.04, 0.12], "900 K": [-0.48, -0.31, -0.12, 0.09]}, "conductivity_mass_in_electron_masses": {"300 K": [1.1, 1.1, 1.2, 1.4], "600 K": [1.3, 1.3, 1.3, 1.5], "900 K": [1.5, 1.5, 1.5, 1.6]}, "seebeck_mass_in_electron_masses": {"300 K": [2.1, 2.1, 2.1, 2.7], "600 K": [2.4, 2.4, 2.4, 2.6], "900 K": [2.4, 2.4, 2.4, 2.5]}, "highest_power_factor_over_relaxation_time_1e10_W_per_m_K2_s": {"300 K": 12, "600 K": 35, "900 K": 51}, "doping_at_that_power_factor_per_cm3": {"300 K": 1e+21, "600 K": 9e+20, "900 K": 1e+21}, "seebeck_coefficient_at_that_power_factor_microvolt_per_K": {"300 K": 77, "600 K": 139, "900 K": 171}, "with_a_coefficient_of_at_least_100_microvolt_per_K": {"highest_power_factor_over_relaxation_time_1e10_W_per_m_K2_s": {"300 K": 12}, "doping_at_that_power_factor_per_cm3": {"300 K": 5e+20}, "seebeck_coefficient_at_that_power_factor_microvolt_per_K": {"300 K": 101}}, "gap_of_these_bands_eV": 1.45}, "ground_state": {"method": "r²SCAN", "program": "our DFT code", "energy_above_hull_meV_per_atom": 0, "magnetic_order_without_4f_moments": "none"}, "notes_on_the_results": {"notes": ["The bands have a gap of 1.45 eV, against a gap of 1.62 eV without spin–orbit coupling. The 4f electrons of Pr are held in the core. That leaves out their moments, which would scatter the carriers, and their levels, which may lie in the gap and trap them.", "Within 0.3 eV of their top, the valence bands have maxima at R (2 valleys). Valleys with a barrier of under 15 meV between them count as one.", "At 900 K and light doping, the undoped crystal's own electrons and holes shrink the second set's values, which then hang on the gap.", "The undoped values hang on the gap, and the coefficient above all on the assumption that electrons and holes have the same relaxation time. At 900 K they hold only for a perfect crystal, since a real one's defects can outnumber so few carriers. At 900 K the coefficient can be tens of μV/K off, since the sums count no state over 18 kT from the Fermi level. At 300 and 600 K the gap is too wide for the sums to give them.", "The highest power factor is sought among the dopings of 10¹⁷ to 10²¹ per cm³ that give the coefficient the carriers' own sign, and leave the Fermi level within 0.5 eV of the gap. At 300 and 900 K it is still rising at one of those limits. At 300 K its coefficient is under 100 μV/K in size, so the carriers' own conduction of heat would leave a poor thermoelectric.", "The remaining notes are on the crystal's structure and ground state.", "The ground state's band edges weren't searched for again with spin–orbit coupling, so its gap with that may be too wide."]}, "run_times": {"this_property": ["VASP, r²SCAN single point, 2 runs (8 atoms): 48 s (32 k-points, light settings) and 2.4 min (128 k-points) on 4 vCPUs (AMD EPYC).", "VASP, r²SCAN single point with band energies (8 atoms, 64 k-points, bands at 77 k-points): 4.8 min on 4 vCPUs (AMD EPYC).", "VASP, r²SCAN+SOC single point with band energies, 3 runs (8 atoms, 64 k-points): from 6.6 min (bands at 40 k-points) to 15 min (bands at 124 k-points) on 16 vCPUs (AMD EPYC), summing to 30 min.", "BoltzTraP2, band interpolation and Boltzmann transport (8 atoms, 7 bands, 175 irreducible k-points): 4 s on 4 vCPUs (Intel Xeon).", "BoltzTraP2, band interpolation and search for valleys (8 atoms, 7 bands, 175 irreducible k-points): 2 s on 4 vCPUs (Intel Xeon).", "Together these used 8.5 vCPU-hours."]}}